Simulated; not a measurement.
{"material": "CaNi2P2", "space_group": "I4/mmm (139)", "method": "Plane-wave PAW DFT in our DFT code, on a perfect, fully ordered crystal, which may really be disordered, or stable only at another pressure or temperature. The main method, r²SCAN, relaxed it at 0 K within its space group, and searched its primitive cell for a lower electronic or magnetic state. Its Fermi surface is in r²SCAN, PBEsol, LAK (the meta-GGA of Lebeda, Aschebrock and Kümmel) and HSE06, all from that structure and any moments, with no further search. Spin–orbit coupling is left out unless it's named. The interpolated bands were cut into sheets at a row of energies, for a thermal mean at 295 K, and Chambers's formula was summed over the electrons' semiclassical orbits on them, without magnetic breakdown. Except in any section on phonons, the scattering isn't calculated. Every state is assumed to have either the same mean free path λ or the same relaxation time, whose size then cancels from the weak-field Hall coefficient.", "definitions": "The Hall tensor R is that of E = (R B) × J, and is negative for electrons. Its mean is a third of its trace. The Hall density is 1/|eR|, from that mean, and counts the carriers only for a single round pocket. ρλ is the resistivity times an equal path, and its mean is that of the mean conductivity. The Hall mobility is the size of the mean R over the mean resistivity, so in an anisotropic metal it mixes directions. It's left out where the anisotropy is extreme, or puts it above the mobility for every choice of axes. The ballistic conductance is per area of the named plane. x lies along a, y in the plane of a and b, and z at right angles to both.", "tests": "Our tests, as shares of a Hall tensor's largest component (or of 0.5e-10 m³/C, if that is more), for assumed scattering: in the main method, finer meshes and sheets moved about 4,000 metals' tensors at 0 K by a median 0.3%, about one in 100 by over 10%, and the worst by 56%. Our own sum over the triangles stands in for the orbits where the usual sheets failed, where ρλ differs over tenfold between directions, or where the tensors at 0 and 295 K lie very far apart. In PBEsol, VASP with BoltzTraP2 repeated 131 cells of up to 8 atoms within a median 2.5% for equal paths and 5% for equal times, though a tenth were over about 20% off, and the worst 73%. The finer settings moved the mean transverse magnetoresistance at 100 T nm by a median 0.3% of itself and up to 20%, where it's over 0.001%. HSE06's k-mesh is twice as coarse as the others', and neither it nor the phonons' meshes were tested.", "lab_check": "Our Hall coefficients missed their lab check, which was fixed beforehand for equal paths. In 15 nonmagnetic compounds at room temperature, two of them silicides and none an aluminide, the main method's differed from the measured ones by a median 59%, with one sign wrong, and 5 of 14 elements' signs were wrong too. For equal times the compounds' differed by 57%, with no sign wrong. With the phonons' own scattering they differed by 39%, with no sign wrong, in the 14 that gave a value. Most of the measurements are of films or were read off figures, and three doubtful ones were left out. Other studies of three of our worst misses, which we looked for only afterwards, differ from those used by up to tenfold and lie nearer to ours, so these figures may overstate our errors up to twofold.", "series": ["Crystals in I4/mmm with 2 Ni, 2 P and 1 X in the primitive cell: Hall coefficients", "Crystals in I4/mmm with 1 Ca, 2 P and 2 X in the primitive cell: Hall coefficients", "Crystals in I4/mmm with 1 Ca, 2 Ni and 2 X in the primitive cell: Hall coefficients"], "doubts": ["Some of these results are doubtful; see the notes after them."], "with_the_phonons'_scattering": "Its phonons weren't calculated, so its stability is unchecked too.", "Hall_coefficient_at_295_K_for_assumed_scattering_1e-10_m3_C": {"r²SCAN": {"equal_mean_free_paths": {"field along a": -0.407, "field along c": 0.02, "mean": -0.265}, "equal_relaxation_times": {"field along a": -0.489, "field along c": 0.396, "mean": -0.194}}, "PBEsol": {"equal_mean_free_paths": {"field along a": -0.379, "field along c": -0.01, "mean": -0.256}, "equal_relaxation_times": {"field along a": -0.464, "field along c": 0.408, "mean": -0.173}}, "LAK": {"equal_mean_free_paths": {"field along a": -0.407, "field along c": 0.032, "mean": -0.261}, "equal_relaxation_times": {"field along a": -0.48, "field along c": 0.387, "mean": -0.191}}, "HSE06": {"equal_mean_free_paths": {"field along a": -0.466, "field along c": -0.078, "mean": -0.337}, "equal_relaxation_times": {"field along a": -0.426, "field along c": -0.018, "mean": -0.29}}}, "its_mean_for_equal_paths": {"sign": "All 4 methods with a value have it negative, though they share that assumption.", "range_across_methods_1e-10_m3_C": 0.081, "as_percent_of_their_mean_size": 29.0}, "from_that_mean": {"r²SCAN": {"sign": "as of electrons", "Hall_density_1e22_per_cm3": 23.6, "Hall_density_per_atom": 3.32, "Hall_mobility_for_each_nm_of_path_cm2_V_s": 0.216}, "PBEsol": {"sign": "as of electrons", "Hall_density_1e22_per_cm3": 24.4, "Hall_density_per_atom": 3.44, "Hall_mobility_for_each_nm_of_path_cm2_V_s": 0.209}, "LAK": {"sign": "as of electrons", "Hall_density_1e22_per_cm3": 23.9, "Hall_density_per_atom": 3.37, "Hall_mobility_for_each_nm_of_path_cm2_V_s": 0.212}, "HSE06": {"sign": "as of electrons", "Hall_density_1e22_per_cm3": 18.5, "Hall_density_per_atom": 2.61, "Hall_mobility_for_each_nm_of_path_cm2_V_s": 0.27}}, "by_band_in_r²SCAN_for_equal_paths": {"about": "The bands near the Fermi level, upwards in energy, but for those with next to no part. Two that a screw axis sticks together on a face of the zone count as one.", "bands": [{"percent_of_the_conductivity": 55.2, "part_of_the_mean_Hall_coefficient_1e-10_m3_C": 0.826}, {"percent_of_the_conductivity": 44.7, "part_of_the_mean_Hall_coefficient_1e-10_m3_C": -1.09}]}, "magnetoresistance": {"about": "The rise of the resistivity in a field, in % and to no finer than 0.001, for equal paths. It depends only on the field times the path. A mean is over fields and currents along x, y and z. These values have no lab check.", "transverse_mean": {"r²SCAN": {"100 T nm": 0.35, "1000 T nm": 16.0}, "PBEsol": {"100 T nm": 0.37, "1000 T nm": 16.0}, "LAK": {"100 T nm": 0.34, "1000 T nm": 16.0}, "HSE06": {"100 T nm": 0.34, "1000 T nm": 15.0}}, "longitudinal_mean": {"r²SCAN": {"100 T nm": 0.17, "1000 T nm": 9.7}, "PBEsol": {"100 T nm": 0.18, "1000 T nm": 9.8}, "LAK": {"100 T nm": 0.17, "1000 T nm": 9.7}, "HSE06": {"100 T nm": 0.17, "1000 T nm": 9.5}}, "in_r²SCAN_at_100_T_nm": {"field along x": {"current along x": 0.17, "current along y": 0.39, "current along z": 0.47}, "field along y": {"current along x": 0.39, "current along y": 0.17, "current along z": 0.47}, "field along z": {"current along x": 0.19, "current along y": 0.19, "current along z": 0.17}}}, "Fermi_surface": {"r²SCAN": {"rho_lambda_1e-16_ohm_m2": {"along a": 13.7, "along c": 10.1, "mean": 12.3}, "mean_speed_1e5_m_s": 5.49, "ballistic_conductance_1e15_S_m2": {"(001)": 0.666, "(100)": 0.573, "(110)": 0.57, "(101)": 0.593, "(111)": 0.575}}, "PBEsol": {"rho_lambda_1e-16_ohm_m2": {"along a": 13.8, "along c": 9.96, "mean": 12.2}, "mean_speed_1e5_m_s": 5.35, "ballistic_conductance_1e15_S_m2": {"(001)": 0.671, "(100)": 0.568, "(110)": 0.57, "(101)": 0.592, "(111)": 0.574}}, "LAK": {"rho_lambda_1e-16_ohm_m2": {"along a": 13.7, "along c": 10.2, "mean": 12.3}, "mean_speed_1e5_m_s": 5.41, "ballistic_conductance_1e15_S_m2": {"(001)": 0.66, "(100)": 0.575, "(110)": 0.57, "(101)": 0.594, "(111)": 0.574}}, "HSE06": {"rho_lambda_1e-16_ohm_m2": {"along a": 13.5, "along c": 10.8, "mean": 12.5}, "mean_speed_1e5_m_s": 7.26, "ballistic_conductance_1e15_S_m2": {"(001)": 0.636, "(100)": 0.58, "(110)": 0.569, "(101)": 0.591, "(111)": 0.573}}}, "at_0_K": {"Hall_coefficient_1e-10_m3_C": {"r²SCAN": {"equal_mean_free_paths": {"field along a": -0.455, "field along c": 0.017, "mean": -0.298}, "equal_relaxation_times": {"field along a": -0.506, "field along c": 0.388, "mean": -0.208}}}, "largest_change_of_a_component_with_finer_meshes_and_sheets_in_r²SCAN": {"equal_mean_free_paths": {"1e-10_m3_C": 0.0, "percent_of_the_largest_component": 0.1}, "equal_relaxation_times": {"1e-10_m3_C": 0.001, "percent_of_the_largest_component": 0.3}}}, "copper_calculated_likewise": {"Hall_coefficient_at_295_K_1e-10_m3_C": {"with_the_phonons'_scattering": {"r²SCAN": -0.399, "PBEsol": -0.389, "RPBE": -0.477}, "equal_mean_free_paths": {"r²SCAN": -0.357, "PBEsol": -0.358, "LAK": -0.35, "HSE06": -0.375}, "equal_relaxation_times": {"r²SCAN": -0.452, "PBEsol": -0.453, "LAK": -0.444, "HSE06": -0.472}}, "transverse_magnetoresistance_at_100_T_nm_percent": {"r²SCAN": 0.027, "PBEsol": 0.027, "LAK": 0.027, "HSE06": 0.028}}, "structure_in_r²SCAN": {"conventional_cell": {"lengths_A": [3.8875, 3.8875, 9.3218], "angles_deg": [90.0, 90.0, 90.0]}, "primitive_vectors_A": [[-1.9438, 1.9438, 4.6609], [1.9438, -1.9438, 4.6609], [1.9438, 1.9438, -4.6609]], "fractional_sites": [["Ca", 0.0, 0.0, 0.0], ["Ni", 0.75, 0.25, 0.5], ["Ni", 0.25, 0.75, 0.5], ["P", 0.3753, 0.3753, 0.0], ["P", 0.6247, 0.6247, 0.0]]}, "notes_on_the_results": {"doubts": ["In HSE06 the program warned of a possible lower state, with a gap or unpaired spins, though true metals can get that warning too. None was searched for.", "In r²SCAN its bands' parts of the mean Hall coefficient for equal paths nearly cancel, so unequal scattering could change even its sign."]}, "run_times": ["r²SCAN relaxation of the crystal, with a search for lower electronic states, in our DFT code (5 atoms): 242 s on 32 vCPUs (AMD EPYC).", "r²SCAN Fermi sheets at 295 K, with their orbits in a magnetic field, in our DFT code (5 atoms): 124 s on 16 vCPUs (AMD EPYC).", "r²SCAN Fermi sheets at 0 K, with their orbits in a magnetic field, in our DFT code, 2 runs (5 atoms): 37 to 54 s each on 16 vCPUs (Intel Xeon).", "PBEsol Fermi sheets at 295 K, with their orbits in a magnetic field, in our DFT code (5 atoms): 73 s on 16 vCPUs (AMD EPYC 9755).", "LAK Fermi sheets at 295 K, with their orbits in a magnetic field, in our DFT code (5 atoms): 49 s on 16 vCPUs (Intel Xeon).", "HSE06 Fermi sheets at 295 K, with their orbits in a magnetic field, in our DFT code (5 atoms): 60 s on 16 vCPUs (AMD EPYC)."]}